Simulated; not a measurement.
{"formula": "Tb6Dy3Tm2Th", "space_group": "C2/m", "property": "a calculation that gave no result", "of": {"calculation": "a search for hops corrected by DFT", "settings": {"ion": "Tb", "by": "vacancy", "directions": 1}}, "method": {"name": "a search for hops corrected by DFT, for the crystal as relaxed in r²SCAN", "program": "UPET 0.3.1, and our DFT code"}, "notes": ["The remaining notes are on the crystal's structure and ground state.", "Tb, Dy and Tm are calculated as trivalent, with their 4f electrons held in the core, so those moments and levels are left out. Their PAW files are pslibrary's, regenerated with an added f projector that was set by agreement with VASP."], "caution": "The crystal's structure or ground state is in some doubt; see the notes after the results.", "structure": {"cell": {"a": 6.142, "b": 10.653, "c": 11.822, "beta": 100.06}, "sites": [["Tb", "4i", 0.251, 0, 0.7476], ["Tb", "8j", 0.2487, 0.334, 0.748], ["Dy", "2a", 0, 0, 0], ["Dy", "4g", 0, 0.333, 0], ["Tm", "4h", 0, 0.1672, 0.5], ["Th", "2d", 0, 0.5, 0.5]], "relaxed_in": "r²SCAN", "starting_structure": "a calculated one from the Alexandria database"}, "ground_state": {"method": "r²SCAN", "program": "our DFT code", "energy_above_hull_meV_per_atom": 47, "magnetic_order_without_4f_moments": "antiferromagnetic"}, "notes_on_the_results": {"notes": ["It was stopped before it finished.", "The remaining notes are on the crystal's structure and ground state.", "Only some starts reach its moments, and DFT often gives such a metal moments that the real one lacks, so this one's may not be real. In the real crystal, ordered 4f spins can induce such weak moments, and set their order.", "A further run with spin–orbit coupling ended with markedly other moments than the ground state's, which may or may not be the coupling's doing.", "Its lanthanide's own metal may have a lower magnetic order or stacking than we have counted, which could raise the energy above the hull slightly."]}, "run_times": {"this_calculation": ["The learned potential PET-OMat, relaxations and nudged elastic bands for a vacancy's hops, then single points of the smaller cell in MACE-MPA-0 (95 atoms, at least 13 paths, minima and saddles relaxed again with 287 atoms): 9.2 min on 16 vCPUs (Intel Xeon).", "The learned potential PET-OMat, finite-difference Hessian to precondition DFT's steps, 5 runs (95 atoms): 58 to 85 s each on 4 vCPUs (AMD EPYC), summing to 6.0 min.", "Our DFT code, r²SCAN single point, 4 runs (95 atoms, 24 k-points, spin-polarised): 63 min to 1.9 h each on 16 vCPUs (Intel Xeon), summing to 6.0 h.", "Our DFT code, r²SCAN single point, 12 runs (95 atoms, 24 k-points, spin-polarised): 47 min to 1.7 h each on 32 vCPUs, summing to 15 h.", "Our DFT code, r²SCAN single point, with its SCF unconverged (95 atoms, 24 k-points, spin-polarised): 3.1 h on 32 vCPUs (Intel Xeon).", "Our DFT code, r²SCAN single point, out of memory (95 atoms, 24 k-points, spin-polarised): 4 s on 32 vCPUs (Intel Xeon).", "Our DFT code, r²SCAN single point, unfinished (95 atoms, 24 k-points, spin-polarised): 5.0 h on 32 vCPUs (Intel Xeon).", "Together these used 849 vCPU-hours."]}}